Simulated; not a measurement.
{"material": "monolayer ZrS₃ on Cu(111)", "family": "contacts to monolayer semiconductors", "design": {"channel": "ZrS3", "contact": "Cu", "face": null}, "system": "monolayer ZrS₃ on Cu(111)", "channel": "ZrS₃", "contact": "Cu", "contact_structure": "fcc", "contact_face": "(111)", "method": "One unstrained sheet on a slab of the contact, relaxed in r²SCAN+rVV10 by our DFT code, with 0.1 eV of Gaussian smearing, from a structure that the learned potential PET-MAD had chosen and relaxed. The free sheet's HSE06 band edges, with spin–orbit shifts from r²SCAN in VASP, are placed by the electrostatic potential at the sheet's innermost atoms. The values are the cells' weighted mean.", "check_against_measurements": {"summary": "Against published spectra of 18 monolayers on clean conductors (such as those of Bruix et al.), hole barriers were 0.20 eV off (root mean square, and 0.64 at worst), and the change from one channel to another 0.13 eV off, while three monolayer transistors' electron barriers (Xing et al. and Liu et al.) were 0.16 to 0.63 eV under the calculated ones. The change from one contact to another is much less sure: in those spectra it was 0.23 eV off, no better than predicting no change (0.20), and in devices, mostly of thicker flakes that were calculated as one sheet, it was 0.34 eV off against 0.42, a gain that rests on one laboratory's series, with only 5 of 14 large calculated changes measured at half their size or more. One more measured contact gave no result, as its relaxation didn't settle. A later comparison, with one spectrum each of MoSSe, WSSe, PtTe₂, phosphorene, arsenene and PbI₂ (such as that of Sakano et al.), was worse: their hole barriers were 0.38 eV off (0.73 for phosphorene), and a change of channel 0.41 eV, against 0.73 for predicting none. Beyond those, only the dichalcogenides of Mo and W, PtSe₂, InSe and GaSe were compared. The other properties, the metallic compounds and most of the other contacts weren't.", "properties": {"electron barrier": {"bar": "missed, with an error of 0.23 eV in a change of contact in spectra, against 0.20 for predicting no change, though it met the bar in devices and, over all the spectra, for a change of channel", "least_change_taken_as_resolved": "0.45 eV"}, "hole barrier": {"bar": "missed, with an error of 0.23 eV in a change of contact in spectra, against 0.20 for predicting no change, though it met the bar in devices and, over all the spectra, for a change of channel", "least_change_taken_as_resolved": "0.45 eV"}}, "failed": {"a barrier's change between two contacts, against spectra": "an error in a change of 0.23 eV, against a bar of 0.40 and 0.20 for predicting no change, though it beat that against devices"}}, "limits": "This is an ideal, clean and static contact to an undoped sheet, unlike a metal that is evaporated straight onto one. The free sheet's edges are moved rigidly, which leaves out the contact's screening of the gap and the mixing of their states. Barriers read from transistors can be far lower. Only pure Fe, Co and Ni have spin, and no charge density wave is looked for. The sheet can shift one thin slab's work function by up to about 0.3 eV.", "caution": "Some of these results are doubtful; see the notes after them.", "definitions": "The electron barrier is the sheet's conduction edge less the Fermi level, and the hole barrier the Fermi level less its valence edge. The spacing is between the two facing planes of atoms. The work of separation parts the two without letting either relax.", "free_sheet": {"structure": "ZrSe₃ type", "lattice_A": [3.635, 5.155], "ionisation_energy_eV": 6.634, "electron_affinity_eV": 4.61}, "values": {"electron_barrier_eV": 0.173, "hole_barrier_eV": 1.85, "work_function_of_slab_underside_eV": 4.886, "vacuum_level_change_on_adding_sheet_eV": -0.026, "rigid_work_of_separation_J_per_m2": 1.932, "spacing_between_outer_planes_A": 2.186}, "cells": [{"contact_thickness": "5 planes", "contact_strains": [0.0218, 0.0019], "area_A2": 112.42, "weight": 0.5, "values": {"electron_barrier_eV": 0.17, "hole_barrier_eV": 1.854, "work_function_of_slab_underside_eV": 4.896, "vacuum_level_change_on_adding_sheet_eV": -0.04, "rigid_work_of_separation_J_per_m2": 1.913, "spacing_between_outer_planes_A": 2.192}, "largest_force_eV_per_A": 0.034, "structure_from_learned_potential": {"cell_A": [[7.269, 5.155, 0.0], [-7.269, 10.31, 0.0], [0.0, 0.0, 30.437]], "symbols": ["Zr", "Zr", "S", "S", "S", "S", "S", "S", "Zr", "Zr", "S", "S", "S", "S", "S", "S", "Zr", "Zr", "S", "S", "S", "S", "S", "S", "Zr", "Zr", "S", "S", "S", "S", "S", "S", "Zr", "Zr", "S", "S", "S", "S", "S", "S", "Zr", "Zr", "S", "S", "S", "S", "S", "S", "Cu", "Cu", "Cu", "Cu", "Cu", "Cu", "Cu", "Cu", "Cu", "Cu", "Cu", "Cu", "Cu", "Cu", "Cu", "Cu", "Cu", "Cu", "Cu", "Cu", "Cu", "Cu", "Cu", "Cu", "Cu", "Cu", "Cu", "Cu", "Cu", "Cu", "Cu", "Cu", "Cu", "Cu", "Cu", "Cu", "Cu", "Cu", "Cu", "Cu", "Cu", "Cu", "Cu", "Cu", "Cu", "Cu", "Cu", "Cu", "Cu", "Cu", "Cu", "Cu", "Cu", "Cu", "Cu", "Cu", "Cu", "Cu", "Cu", "Cu", "Cu", "Cu", "Cu", "Cu", "Cu", "Cu", "Cu", "Cu", "Cu", "Cu", "Cu", "Cu", "Cu", "Cu", "Cu", "Cu", "Cu", "Cu", "Cu", "Cu", "Cu", "Cu", "Cu", "Cu", "Cu", "Cu", "Cu", "Cu", "Cu", "Cu", "Cu", "Cu", "Cu", "Cu", "Cu", "Cu", "Cu", "Cu", "Cu", "Cu"], "positions_A": [[-1.466, 12.751, 21.867], [0.35, 15.324, 19.105], [-1.469, 14.275, 17.45], [0.343, 13.792, 23.42], [-1.446, 16.413, 17.476], [0.37, 16.87, 23.404], [-1.459, 15.329, 20.928], [0.359, 17.92, 19.937], [-1.445, 17.91, 21.866], [0.36, 20.529, 19.113], [-1.433, 19.526, 17.381], [0.37, 18.946, 23.406], [-1.498, 21.635, 17.565], [0.374, 22.024, 23.43], [-1.443, 20.488, 20.942], [0.369, 23.078, 19.99], [2.19, 7.605, 21.884], [3.998, 10.176, 19.132], [2.153, 9.12, 17.524], [4.012, 8.639, 23.419], [2.216, 11.225, 17.481], [3.991, 11.716, 23.437], [2.181, 10.183, 20.95], [3.992, 12.744, 19.995], [2.169, 12.754, 21.89], [3.991, 15.283, 19.123], [2.136, 14.212, 17.49], [3.989, 13.794, 23.431], [2.195, 16.326, 17.482], [3.984, 16.87, 23.408], [2.168, 15.327, 20.931], [3.998, 17.901, 19.943], [2.178, 17.911, 21.85], [4.001, 20.507, 19.104], [2.177, 19.465, 17.506], [3.985, 18.948, 23.403], [2.18, 21.58, 17.44], [4.011, 22.026, 23.418], [2.186, 20.5, 20.925], [4.008, 23.072, 19.958], [5.816, 12.753, 21.897], [7.629, 15.346, 19.13], [5.865, 14.231, 17.496], [7.639, 13.792, 23.433], [5.768, 16.342, 17.483], [7.615, 16.87, 23.424], [5.807, 15.324, 20.944], [7.624, 17.906, 19.966], [0.038, 0.03, 15.055], [3.664, 2.61, 15.068], [1.09, 2.321, 15.094], [-1.463, 2.003, 15.199], [4.721, 4.891, 15.091], [2.166, 4.592, 15.143], [-0.388, 4.334, 15.121], [-2.906, 4.089, 15.098], [3.254, 6.926, 15.13], [0.724, 6.686, 15.105], [-1.807, 6.46, 15.164], [-4.349, 6.221, 15.151], [1.824, 9.004, 15.156], [-0.716, 8.784, 15.159], [-3.238, 8.544, 15.085], [-5.762, 8.319, 15.172], [0.397, 11.14, 15.077], [-2.13, 10.917, 15.14], [-4.679, 10.65, 15.142], [-1.048, 13.224, 15.188], [0.121, 14.004, 13.11], [-3.514, 11.426, 13.11], [1.212, 0.859, 13.11], [5.937, 5.756, 13.11], [4.846, 3.436, 13.11], [2.302, 3.179, 13.11], [-0.242, 2.921, 13.11], [4.483, 7.818, 13.11], [3.392, 5.498, 13.11], [0.848, 5.241, 13.11], [-1.696, 4.983, 13.11], [3.029, 9.88, 13.11], [1.938, 7.56, 13.11], [-0.606, 7.303, 13.11], [-3.15, 7.045, 13.11], [1.575, 11.942, 13.11], [0.485, 9.622, 13.11], [-2.06, 9.365, 13.11], [-4.604, 9.107, 13.11], [-0.969, 11.684, 13.11], [0.242, 12.543, 11.072], [-3.392, 9.966, 11.072], [-5.937, 9.708, 11.072], [-1.212, 14.605, 11.072], [-2.302, 12.286, 11.072], [-4.846, 12.028, 11.072], [-0.121, 1.46, 11.072], [4.604, 6.358, 11.072], [3.514, 4.038, 11.072], [0.969, 3.78, 11.072], [-1.575, 3.522, 11.072], [3.15, 8.42, 11.072], [2.06, 6.1, 11.072], [-0.485, 5.842, 11.072], [-3.029, 5.584, 11.072], [1.696, 10.481, 11.072], [0.606, 8.162, 11.072], [-1.938, 7.904, 11.072], [-4.483, 7.646, 11.072], [-0.848, 10.224, 11.072], [0.364, 11.083, 9.028], [-3.271, 8.505, 9.028], [-5.815, 8.248, 9.028], [-1.09, 13.145, 9.028], [-2.181, 10.825, 9.028], [-4.725, 10.567, 9.028], [0.0, 0.0, 9.028], [4.725, 4.897, 9.028], [3.635, 2.577, 9.028], [1.09, 2.32, 9.028], [-1.454, 2.062, 9.028], [3.271, 6.959, 9.028], [2.181, 4.639, 9.028], [-0.364, 4.382, 9.028], [-2.908, 4.124, 9.028], [1.817, 9.021, 9.028], [0.727, 6.701, 9.028], [-1.817, 6.444, 9.028], [-4.362, 6.186, 9.028], [-0.727, 8.763, 9.028], [0.485, 9.622, 7.0], [-3.15, 7.045, 7.0], [1.575, 11.942, 7.0], [-0.969, 11.684, 7.0], [-2.06, 9.365, 7.0], [-4.604, 9.107, 7.0], [0.121, 14.004, 7.0], [4.846, 3.436, 7.0], [-3.514, 11.426, 7.0], [1.212, 0.859, 7.0], [5.937, 5.756, 7.0], [3.392, 5.498, 7.0], [2.302, 3.179, 7.0], [-0.242, 2.921, 7.0], [4.483, 7.818, 7.0], [1.938, 7.56, 7.0], [0.848, 5.241, 7.0], [-1.696, 4.983, 7.0], [3.029, 9.88, 7.0], [-0.606, 7.303, 7.0]]}, "structure_after_dft": {"cell_A": [[7.269, 5.155, 0.0], [-7.269, 10.31, 0.0], [0.0, 0.0, 30.437]], "symbols": ["Zr", "Zr", "S", "S", "S", "S", "S", "S", "Zr", "Zr", "S", "S", "S", "S", "S", "S", "Zr", "Zr", "S", "S", "S", "S", "S", "S", "Zr", "Zr", "S", "S", "S", "S", "S", "S", "Zr", "Zr", "S", "S", "S", "S", "S", "S", "Zr", "Zr", "S", "S", "S", "S", "S", "S", "Cu", "Cu", "Cu", "Cu", "Cu", "Cu", "Cu", "Cu", "Cu", "Cu", "Cu", "Cu", "Cu", "Cu", "Cu", "Cu", "Cu", "Cu", "Cu", "Cu", "Cu", "Cu", "Cu", "Cu", "Cu", "Cu", "Cu", "Cu", "Cu", "Cu", "Cu", "Cu", "Cu", "Cu", "Cu", "Cu", "Cu", "Cu", "Cu", "Cu", "Cu", "Cu", "Cu", "Cu", "Cu", "Cu", "Cu", "Cu", "Cu", "Cu", "Cu", "Cu", "Cu", "Cu", "Cu", "Cu", "Cu", "Cu", "Cu", "Cu", "Cu", "Cu", "Cu", "Cu", "Cu", "Cu", "Cu", "Cu", "Cu", "Cu", "Cu", "Cu", "Cu", "Cu", "Cu", "Cu", "Cu", "Cu", "Cu", "Cu", "Cu", "Cu", "Cu", "Cu", "Cu", "Cu", "Cu", "Cu", "Cu", "Cu", "Cu", "Cu", "Cu", "Cu", "Cu", "Cu", "Cu", "Cu", "Cu", "Cu"], "positions_A": [[-1.663, 12.653, 21.702], [0.168, 15.205, 19.026], [-1.616, 14.069, 17.418], [0.159, 13.687, 23.274], [-1.594, 16.279, 17.374], [0.159, 16.789, 23.23], [-1.713, 15.229, 20.777], [0.17, 17.82, 19.791], [-1.64, 17.823, 21.646], [0.156, 20.473, 18.759], [-1.648, 19.19, 17.257], [0.159, 18.862, 23.227], [-1.676, 21.91, 17.444], [0.193, 21.922, 23.232], [-1.635, 20.399, 20.676], [0.168, 22.978, 19.824], [2.002, 7.513, 21.662], [3.801, 10.105, 18.803], [1.976, 8.693, 17.445], [3.817, 8.558, 23.212], [1.952, 11.376, 17.372], [3.814, 11.595, 23.26], [1.997, 10.079, 20.714], [3.786, 12.65, 19.851], [1.98, 12.643, 21.716], [3.856, 15.186, 18.928], [1.939, 14.08, 17.448], [3.817, 13.669, 23.274], [1.982, 16.266, 17.429], [3.778, 16.786, 23.259], [2.022, 15.227, 20.811], [3.8, 17.81, 19.83], [1.977, 17.823, 21.664], [3.743, 20.405, 18.867], [1.992, 19.178, 17.362], [3.781, 18.858, 23.252], [1.994, 21.98, 17.337], [3.815, 21.949, 23.227], [1.944, 20.414, 20.703], [3.823, 22.976, 19.785], [5.625, 12.644, 21.693], [7.432, 15.2, 18.832], [5.601, 13.769, 17.415], [7.457, 13.686, 23.24], [5.591, 16.477, 17.451], [7.424, 16.768, 23.278], [5.653, 15.218, 20.776], [7.434, 17.796, 19.862], [0.042, 0.041, 15.132], [3.674, 2.605, 15.151], [1.114, 2.323, 15.201], [-1.444, 2.03, 15.243], [4.736, 4.904, 15.19], [2.188, 4.59, 15.236], [-0.368, 4.341, 15.242], [-2.902, 4.086, 15.23], [3.263, 6.92, 15.184], [0.733, 6.66, 15.203], [-1.804, 6.422, 15.172], [-4.342, 6.201, 15.227], [1.826, 9.008, 15.185], [-0.708, 8.784, 15.213], [-3.222, 8.542, 15.182], [-5.766, 8.308, 15.206], [0.412, 11.129, 15.25], [-2.122, 10.902, 15.23], [-4.673, 10.638, 15.182], [-1.047, 13.209, 15.215], [0.121, 14.004, 13.187], [-3.514, 11.426, 13.187], [1.212, 0.859, 13.187], [5.937, 5.756, 13.187], [4.846, 3.436, 13.187], [2.302, 3.179, 13.187], [-0.242, 2.921, 13.187], [4.483, 7.818, 13.187], [3.392, 5.498, 13.187], [0.848, 5.241, 13.187], [-1.696, 4.983, 13.187], [3.029, 9.88, 13.187], [1.938, 7.56, 13.187], [-0.606, 7.303, 13.187], [-3.15, 7.045, 13.187], [1.575, 11.942, 13.187], [0.485, 9.622, 13.187], [-2.06, 9.365, 13.187], [-4.604, 9.107, 13.187], [-0.969, 11.684, 13.187], [0.242, 12.543, 11.143], [-3.392, 9.966, 11.143], [-5.937, 9.708, 11.143], [-1.212, 14.605, 11.143], [-2.302, 12.286, 11.143], [-4.846, 12.028, 11.143], [-0.121, 1.46, 11.143], [4.604, 6.358, 11.143], [3.514, 4.038, 11.143], [0.969, 3.78, 11.143], [-1.575, 3.522, 11.143], [3.15, 8.42, 11.143], [2.06, 6.1, 11.143], [-0.485, 5.842, 11.143], [-3.029, 5.584, 11.143], [1.696, 10.481, 11.143], [0.606, 8.162, 11.143], [-1.938, 7.904, 11.143], [-4.483, 7.646, 11.143], [-0.848, 10.224, 11.143], [0.364, 11.083, 9.107], [-3.271, 8.505, 9.107], [-5.815, 8.248, 9.107], [-1.09, 13.145, 9.107], [-2.181, 10.825, 9.107], [-4.725, 10.567, 9.107], [0.0, 0.0, 9.107], [4.725, 4.897, 9.107], [3.635, 2.577, 9.107], [1.09, 2.32, 9.107], [-1.454, 2.062, 9.107], [3.271, 6.959, 9.107], [2.181, 4.639, 9.107], [-0.364, 4.382, 9.107], [-2.908, 4.124, 9.107], [1.817, 9.021, 9.107], [0.727, 6.701, 9.107], [-1.817, 6.444, 9.107], [-4.362, 6.186, 9.107], [-0.727, 8.763, 9.107], [0.485, 9.622, 7.088], [-3.15, 7.045, 7.088], [1.575, 11.942, 7.088], [-0.969, 11.684, 7.088], [-2.06, 9.365, 7.088], [-4.604, 9.107, 7.088], [0.121, 14.004, 7.088], [4.846, 3.436, 7.088], [-3.514, 11.426, 7.088], [1.212, 0.859, 7.088], [5.937, 5.756, 7.088], [3.392, 5.498, 7.088], [2.302, 3.179, 7.088], [-0.242, 2.921, 7.088], [4.483, 7.818, 7.088], [1.938, 7.56, 7.088], [0.848, 5.241, 7.088], [-1.696, 4.983, 7.088], [3.029, 9.88, 7.088], [-0.606, 7.303, 7.088]]}}, {"contact_thickness": "6 planes", "contact_strains": [0.0218, 0.0019], "area_A2": 112.42, "weight": 0.5, "values": {"electron_barrier_eV": 0.177, "hole_barrier_eV": 1.847, "work_function_of_slab_underside_eV": 4.877, "vacuum_level_change_on_adding_sheet_eV": -0.012, "rigid_work_of_separation_J_per_m2": 1.952, "spacing_between_outer_planes_A": 2.179}, "largest_force_eV_per_A": 0.034, "structure_from_learned_potential": {"cell_A": [[7.269, 5.155, 0.0], [-7.269, 10.31, 0.0], [0.0, 0.0, 32.487]], "symbols": ["Zr", "Zr", "S", "S", "S", "S", "S", "S", "Zr", "Zr", "S", "S", "S", "S", "S", "S", "Zr", "Zr", "S", "S", "S", "S", "S", "S", "Zr", "Zr", "S", "S", "S", "S", "S", "S", "Zr", "Zr", "S", "S", "S", "S", "S", "S", "Zr", "Zr", "S", "S", "S", "S", "S", "S", "Cu", "Cu", "Cu", "Cu", "Cu", "Cu", "Cu", "Cu", "Cu", "Cu", "Cu", "Cu", "Cu", "Cu", "Cu", "Cu", "Cu", "Cu", "Cu", "Cu", "Cu", "Cu", "Cu", "Cu", "Cu", "Cu", "Cu", "Cu", "Cu", "Cu", "Cu", "Cu", "Cu", "Cu", "Cu", "Cu", "Cu", "Cu", "Cu", "Cu", "Cu", "Cu", "Cu", "Cu", "Cu", "Cu", "Cu", "Cu", "Cu", "Cu", "Cu", "Cu", "Cu", "Cu", "Cu", "Cu", "Cu", "Cu", "Cu", "Cu", "Cu", "Cu", "Cu", "Cu", "Cu", "Cu", "Cu", "Cu", "Cu", "Cu", "Cu", "Cu", "Cu", "Cu", "Cu", "Cu", "Cu", "Cu", "Cu", "Cu", "Cu", "Cu", "Cu", "Cu", "Cu", "Cu", "Cu", "Cu", "Cu", "Cu", "Cu", "Cu", "Cu", "Cu", "Cu", "Cu", "Cu", "Cu", "Cu", "Cu", "Cu", "Cu", "Cu", "Cu", "Cu", "Cu", "Cu", "Cu", "Cu", "Cu", "Cu", "Cu", "Cu", "Cu", "Cu", "Cu", "Cu", "Cu", "Cu", "Cu"], "positions_A": [[-1.464, 12.743, 23.92], [0.352, 15.318, 21.161], [-1.467, 14.268, 19.507], [0.346, 13.784, 25.472], [-1.445, 16.403, 19.53], [0.372, 16.862, 25.459], [-1.458, 15.322, 22.983], [0.361, 17.912, 21.992], [-1.444, 17.902, 23.92], [0.363, 20.521, 21.167], [-1.43, 19.517, 19.436], [0.371, 18.939, 25.46], [-1.496, 21.626, 19.615], [0.374, 22.018, 25.482], [-1.442, 20.48, 22.995], [0.371, 23.07, 22.041], [2.19, 7.597, 23.935], [4.0, 10.167, 21.185], [2.155, 9.114, 19.574], [4.012, 8.631, 25.471], [2.22, 11.218, 19.534], [3.993, 11.708, 25.487], [2.182, 10.175, 23.002], [3.993, 12.736, 22.045], [2.172, 12.746, 23.941], [3.992, 15.276, 21.176], [2.136, 14.206, 19.541], [3.992, 13.786, 25.481], [2.197, 16.32, 19.536], [3.987, 16.863, 25.462], [2.171, 15.319, 22.985], [3.998, 17.894, 21.997], [2.18, 17.903, 23.905], [4.001, 20.498, 21.159], [2.178, 19.459, 19.556], [3.987, 18.94, 25.458], [2.184, 21.573, 19.497], [4.01, 22.019, 25.471], [2.187, 20.492, 22.979], [4.011, 23.064, 22.011], [5.818, 12.746, 23.947], [7.631, 15.339, 21.182], [5.867, 14.224, 19.549], [7.639, 13.786, 25.484], [5.768, 16.332, 19.533], [7.618, 16.862, 25.476], [5.809, 15.316, 22.996], [7.625, 17.898, 22.018], [0.041, 0.032, 17.108], [3.666, 2.612, 17.121], [1.091, 2.322, 17.146], [-1.464, 2.003, 17.252], [4.722, 4.893, 17.142], [2.165, 4.593, 17.195], [-0.391, 4.333, 17.176], [-2.908, 4.087, 17.15], [3.251, 6.926, 17.183], [0.721, 6.685, 17.157], [-1.808, 6.458, 17.216], [-4.347, 6.22, 17.204], [1.823, 9.004, 17.208], [-0.714, 8.783, 17.211], [-3.235, 8.544, 17.138], [-5.759, 8.32, 17.223], [0.4, 11.141, 17.13], [-2.126, 10.918, 17.193], [-4.676, 10.651, 17.195], [-1.044, 13.227, 17.239], [0.121, 14.004, 15.162], [-3.514, 11.426, 15.162], [1.212, 0.859, 15.162], [5.937, 5.756, 15.162], [4.846, 3.436, 15.162], [2.302, 3.179, 15.162], [-0.242, 2.921, 15.162], [4.483, 7.818, 15.162], [3.392, 5.498, 15.162], [0.848, 5.241, 15.162], [-1.696, 4.983, 15.162], [3.029, 9.88, 15.162], [1.938, 7.56, 15.162], [-0.606, 7.303, 15.162], [-3.15, 7.045, 15.162], [1.575, 11.942, 15.162], [0.485, 9.622, 15.162], [-2.06, 9.365, 15.162], [-4.604, 9.107, 15.162], [-0.969, 11.684, 15.162], [0.242, 12.543, 13.12], [-3.392, 9.966, 13.12], [-5.937, 9.708, 13.12], [-1.212, 14.605, 13.12], [-2.302, 12.286, 13.12], [-4.846, 12.028, 13.12], [-0.121, 1.46, 13.12], [4.604, 6.358, 13.12], [3.514, 4.038, 13.12], [0.969, 3.78, 13.12], [-1.575, 3.522, 13.12], [3.15, 8.42, 13.12], [2.06, 6.1, 13.12], [-0.485, 5.842, 13.12], [-3.029, 5.584, 13.12], [1.696, 10.481, 13.12], [0.606, 8.162, 13.12], [-1.938, 7.904, 13.12], [-4.483, 7.646, 13.12], [-0.848, 10.224, 13.12], [0.364, 11.083, 11.071], [-3.271, 8.505, 11.071], [-5.815, 8.248, 11.071], [-1.09, 13.145, 11.071], [-2.181, 10.825, 11.071], [-4.725, 10.567, 11.071], [0.0, 0.0, 11.071], [4.725, 4.897, 11.071], [3.635, 2.577, 11.071], [1.09, 2.32, 11.071], [-1.454, 2.062, 11.071], [3.271, 6.959, 11.071], [2.181, 4.639, 11.071], [-0.364, 4.382, 11.071], [-2.908, 4.124, 11.071], [1.817, 9.021, 11.071], [0.727, 6.701, 11.071], [-1.817, 6.444, 11.071], [-4.362, 6.186, 11.071], [-0.727, 8.763, 11.071], [0.485, 9.622, 9.027], [-3.15, 7.045, 9.027], [1.575, 11.942, 9.027], [-0.969, 11.684, 9.027], [-2.06, 9.365, 9.027], [-4.604, 9.107, 9.027], [0.121, 14.004, 9.027], [4.846, 3.436, 9.027], [-3.514, 11.426, 9.027], [1.212, 0.859, 9.027], [5.937, 5.756, 9.027], [3.392, 5.498, 9.027], [2.302, 3.179, 9.027], [-0.242, 2.921, 9.027], [4.483, 7.818, 9.027], [1.938, 7.56, 9.027], [0.848, 5.241, 9.027], [-1.696, 4.983, 9.027], [3.029, 9.88, 9.027], [-0.606, 7.303, 9.027], [0.606, 8.162, 7.0], [-3.029, 5.584, 7.0], [1.696, 10.481, 7.0], [-0.848, 10.224, 7.0], [-1.938, 7.904, 7.0], [-4.483, 7.646, 7.0], [0.242, 12.543, 7.0], [-2.302, 12.286, 7.0], [-3.392, 9.966, 7.0], [-5.937, 9.708, 7.0], [-1.212, 14.605, 7.0], [3.514, 4.038, 7.0], [-4.846, 12.028, 7.0], [-0.121, 1.46, 7.0], [4.604, 6.358, 7.0], [2.06, 6.1, 7.0], [0.969, 3.78, 7.0], [-1.575, 3.522, 7.0], [3.15, 8.42, 7.0], [-0.485, 5.842, 7.0]]}, "structure_after_dft": {"cell_A": [[7.269, 5.155, 0.0], [-7.269, 10.31, 0.0], [0.0, 0.0, 32.487]], "symbols": ["Zr", "Zr", "S", "S", "S", "S", "S", "S", "Zr", "Zr", "S", "S", "S", "S", "S", "S", "Zr", "Zr", "S", "S", "S", "S", "S", "S", "Zr", "Zr", "S", "S", "S", "S", "S", "S", "Zr", "Zr", "S", "S", "S", "S", "S", "S", "Zr", "Zr", "S", "S", "S", "S", "S", "S", "Cu", "Cu", "Cu", "Cu", "Cu", "Cu", "Cu", "Cu", "Cu", "Cu", "Cu", "Cu", "Cu", "Cu", "Cu", "Cu", "Cu", "Cu", "Cu", "Cu", "Cu", "Cu", "Cu", "Cu", "Cu", "Cu", "Cu", "Cu", "Cu", "Cu", "Cu", "Cu", "Cu", "Cu", "Cu", "Cu", "Cu", "Cu", "Cu", "Cu", "Cu", "Cu", "Cu", "Cu", "Cu", "Cu", "Cu", "Cu", "Cu", "Cu", "Cu", "Cu", "Cu", "Cu", "Cu", "Cu", "Cu", "Cu", "Cu", "Cu", "Cu", "Cu", "Cu", "Cu", "Cu", "Cu", "Cu", "Cu", "Cu", "Cu", "Cu", "Cu", "Cu", "Cu", "Cu", "Cu", "Cu", "Cu", "Cu", "Cu", "Cu", "Cu", "Cu", "Cu", "Cu", "Cu", "Cu", "Cu", "Cu", "Cu", "Cu", "Cu", "Cu", "Cu", "Cu", "Cu", "Cu", "Cu", "Cu", "Cu", "Cu", "Cu", "Cu", "Cu", "Cu", "Cu", "Cu", "Cu", "Cu", "Cu", "Cu", "Cu", "Cu", "Cu", "Cu", "Cu", "Cu", "Cu", "Cu", "Cu"], "positions_A": [[-1.809, 12.714, 23.724], [0.019, 15.275, 21.059], [-1.759, 14.148, 19.436], [0.012, 13.749, 25.294], [-1.735, 16.363, 19.417], [0.013, 16.851, 25.266], [-1.861, 15.292, 22.808], [0.023, 17.883, 21.832], [-1.789, 17.885, 23.686], [0.012, 20.532, 20.803], [-1.772, 19.232, 19.314], [0.013, 18.924, 25.264], [-1.814, 21.948, 19.473], [0.039, 21.988, 25.259], [-1.788, 20.46, 22.713], [0.018, 23.041, 21.849], [1.851, 7.578, 23.692], [3.66, 10.16, 20.829], [1.842, 8.736, 19.48], [3.664, 8.622, 25.247], [1.806, 11.429, 19.372], [3.662, 11.66, 25.281], [1.845, 10.143, 22.733], [3.639, 12.712, 21.866], [1.831, 12.707, 23.733], [3.71, 15.253, 20.947], [1.788, 14.15, 19.478], [3.664, 13.734, 25.294], [1.828, 16.338, 19.443], [3.638, 16.846, 25.287], [1.879, 15.294, 22.835], [3.649, 17.874, 21.858], [1.832, 17.886, 23.7], [3.593, 20.47, 20.896], [1.837, 19.236, 19.404], [3.64, 18.918, 25.283], [1.853, 22.031, 19.372], [3.661, 22.013, 25.262], [1.802, 20.478, 22.743], [3.675, 23.037, 21.822], [5.473, 12.707, 23.716], [7.287, 15.256, 20.845], [5.446, 13.807, 19.41], [7.302, 13.752, 25.266], [5.444, 16.54, 19.489], [7.279, 16.831, 25.297], [5.507, 15.277, 22.792], [7.285, 17.859, 21.88], [0.038, 0.036, 17.166], [3.668, 2.603, 17.184], [1.109, 2.315, 17.258], [-1.453, 2.026, 17.277], [4.726, 4.899, 17.241], [2.177, 4.587, 17.275], [-0.38, 4.337, 17.292], [-2.914, 4.088, 17.266], [3.25, 6.922, 17.223], [0.721, 6.661, 17.242], [-1.808, 6.422, 17.206], [-4.342, 6.211, 17.269], [1.82, 9.017, 17.221], [-0.707, 8.796, 17.253], [-3.218, 8.551, 17.236], [-5.77, 8.312, 17.247], [0.413, 11.137, 17.296], [-2.125, 10.91, 17.269], [-4.67, 10.634, 17.224], [-1.051, 13.212, 17.252], [0.121, 14.004, 15.229], [-3.514, 11.426, 15.229], [1.212, 0.859, 15.229], [5.937, 5.756, 15.229], [4.846, 3.436, 15.229], [2.302, 3.179, 15.229], [-0.242, 2.921, 15.229], [4.483, 7.818, 15.229], [3.392, 5.498, 15.229], [0.848, 5.241, 15.229], [-1.696, 4.983, 15.229], [3.029, 9.88, 15.229], [1.938, 7.56, 15.229], [-0.606, 7.303, 15.229], [-3.15, 7.045, 15.229], [1.575, 11.942, 15.229], [0.485, 9.622, 15.229], [-2.06, 9.365, 15.229], [-4.604, 9.107, 15.229], [-0.969, 11.684, 15.229], [0.242, 12.543, 13.186], [-3.392, 9.966, 13.186], [-5.937, 9.708, 13.186], [-1.212, 14.605, 13.186], [-2.302, 12.286, 13.186], [-4.846, 12.028, 13.186], [-0.121, 1.46, 13.186], [4.604, 6.358, 13.186], [3.514, 4.038, 13.186], [0.969, 3.78, 13.186], [-1.575, 3.522, 13.186], [3.15, 8.42, 13.186], [2.06, 6.1, 13.186], [-0.485, 5.842, 13.186], [-3.029, 5.584, 13.186], [1.696, 10.481, 13.186], [0.606, 8.162, 13.186], [-1.938, 7.904, 13.186], [-4.483, 7.646, 13.186], [-0.848, 10.224, 13.186], [0.364, 11.083, 11.147], [-3.271, 8.505, 11.147], [-5.815, 8.248, 11.147], [-1.09, 13.145, 11.147], [-2.181, 10.825, 11.147], [-4.725, 10.567, 11.147], [0.0, 0.0, 11.147], [4.725, 4.897, 11.147], [3.635, 2.577, 11.147], [1.09, 2.32, 11.147], [-1.454, 2.062, 11.147], [3.271, 6.959, 11.147], [2.181, 4.639, 11.147], [-0.364, 4.382, 11.147], [-2.908, 4.124, 11.147], [1.817, 9.021, 11.147], [0.727, 6.701, 11.147], [-1.817, 6.444, 11.147], [-4.362, 6.186, 11.147], [-0.727, 8.763, 11.147], [0.485, 9.622, 9.112], [-3.15, 7.045, 9.112], [1.575, 11.942, 9.112], [-0.969, 11.684, 9.112], [-2.06, 9.365, 9.112], [-4.604, 9.107, 9.112], [0.121, 14.004, 9.112], [4.846, 3.436, 9.112], [-3.514, 11.426, 9.112], [1.212, 0.859, 9.112], [5.937, 5.756, 9.112], [3.392, 5.498, 9.112], [2.302, 3.179, 9.112], [-0.242, 2.921, 9.112], [4.483, 7.818, 9.112], [1.938, 7.56, 9.112], [0.848, 5.241, 9.112], [-1.696, 4.983, 9.112], [3.029, 9.88, 9.112], [-0.606, 7.303, 9.112], [0.606, 8.162, 7.095], [-3.029, 5.584, 7.095], [1.696, 10.481, 7.095], [-0.848, 10.224, 7.095], [-1.938, 7.904, 7.095], [-4.483, 7.646, 7.095], [0.242, 12.543, 7.095], [-2.302, 12.286, 7.095], [-3.392, 9.966, 7.095], [-5.937, 9.708, 7.095], [-1.212, 14.605, 7.095], [3.514, 4.038, 7.095], [-4.846, 12.028, 7.095], [-0.121, 1.46, 7.095], [4.604, 6.358, 7.095], [2.06, 6.1, 7.095], [0.969, 3.78, 7.095], [-1.575, 3.522, 7.095], [3.15, 8.42, 7.095], [-0.485, 5.842, 7.095]]}}], "notes_on_the_results": {"notes": ["in the slab's own method the sheet's conduction edge lies at −0.04 eV from the Fermi level, so with 0.1 eV of smearing electrons enter that band and hold the Fermi level there; the electron barrier uses HSE06's edge with its spin–orbit shift, which lies at +0.21 eV from that one", "a bond in the sheet has changed by over 10%, so the barriers only say where the free sheet's edges would lie"]}, "run_times": ["starting structure from the learned potential PET-MAD, 2 runs (148 to 168 atoms): 77 to 83 s each on 16 vCPUs (AMD EPYC, Intel Xeon).", "r²SCAN+rVV10 relaxation in our DFT code, 4 runs (148 to 168 atoms): 1,662 to 5,691 s each on 60 vCPUs (AMD EPYC).", "r²SCAN+rVV10 single point in our DFT code, 2 runs (148 to 168 atoms): 264 to 563 s each on 60 vCPUs (AMD EPYC).", "r²SCAN+rVV10 single points on the whole and its two parts in our DFT code, 2 runs (148 to 168 atoms): 247 to 287 s each on 60 vCPUs (AMD EPYC)."]}